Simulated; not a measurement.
{"formula": "HfCrCo4", "space_group": "F-43m", "property": "relaxed structure and formation energy", "method": {"name": "r²SCAN", "program": "dft", "known_error": "On magnetic metals in our tests, it missed measured formation enthalpies by 0.08 eV per atom and volumes by 2% on average. Its competing phases and elements may have used any of our builds. Put on one zero, their energies agreed within 0.13 meV per atom in nine of ten, but about one magnetic run in fifty ended in another state."}, "notes": ["A learned potential took the relaxation's first steps, and DFT finished it. No distortion of lower symmetry was looked for, except any that an order of spins or orbitals brings, so the crystal may be unstable against one.", "The values with spin–orbit coupling rest on a further run, with no atom moved and the spins started along c. All the others leave it out.", "The hull is built from a list of measured and predicted phases of these elements, in the same method. Most of those were relaxed by a learned potential and then loosely by DFT, which in a few left the potential's cell as it was.", "In our tests the cohesive energies of 22 transition metals missed by 0.4 eV per atom on average, and a compound carries its elements' errors in proportion.", "The states at the Fermi level are averaged over about 0.1 eV.", "Our list of phases has no other structure of this formula, so none was compared.", "r²SCAN puts the magnetic metals Cr, Fe and Co too low in energy beside many of their compounds, so one that has been made can seem unstable, most of all where that element is among its competing phases. In our tests, the formation energies of CoSb, Co₂P, Zr₂Co, HfCo₂, FeGe, FeSi and Cr₃Si lay about 0.1 to 0.2 eV per atom above measured ones, but those of Pt's alloys with Cr or Fe (CrPt₃, FePt, FePt₃ and Fe₃Pt) lay about as far below.", "r²SCAN can give a metal moments that are too large, or that the real one lacks, and can choose the wrong order."], "structure": {"cell": {"a": 6.776}, "sites": [["Hf", "4a", 0, 0, 0], ["Cr", "4c", 0.25, 0.25, 0.25], ["Co", "16e", 0.6248, 0.6248, 0.6248]], "relaxed_in": "r²SCAN", "before_relaxation": {"source": "a calculated one from the Alexandria database", "space_group": "F-43m", "cell": {"a": 6.771}, "sites": [["Hf", "4a", 0, 0, 0], ["Cr", "4c", 0.25, 0.25, 0.25], ["Co", "16e", 0.6245, 0.6245, 0.6245]]}}, "values": {"formation_energy_eV_per_atom": -0.127, "energy_above_hull_meV_per_atom": 43, "cohesive_energy_eV_per_atom": 4.92, "band_gap_eV": 0.0, "states_at_fermi_level_per_eV_per_atom": 1.23, "unenhanced_sommerfeld_coefficient_mJ_per_K2_per_mol_of_atoms": 2.9, "density_g_per_cm3": 9.96, "volume_Å3_per_atom": 12.96, "magnetic_order": "ferromagnetic", "kind_of_order_is_decided_in_this_method": true, "net_moment_μB_per_formula_unit": 9.62, "formation_energy_with_spin_orbit_eV_per_atom": -0.129, "band_gap_with_spin_orbit_eV": 0.0, "states_at_fermi_level_with_spin_orbit_per_eV_per_atom": 1.22, "dimensions_of_bonding": 3, "is_polar": false, "nearest_neighbours_Å": {"Co–Co": 2.39, "Cr–Co": 2.81, "Hf–Co": 2.81}, "neighbours": {"Hf": "12 Co at 2.81 Å and 4 Cr at 2.93 Å", "Cr": "12 Co at 2.81 Å and 4 Hf at 2.93 Å", "Co": "6 Co (3 at 2.39 and 3 at 2.40 Å), 3 Cr at 2.81 Å and 3 Hf at 2.81 Å [icosahedron]"}, "lowest_mixture_of_other_formulas": [{"formula": "Hf6Co23", "space_group": "Fm-3m", "share_of_atoms": 0.806, "formation_energy_eV_per_atom": -0.211, "structure_is_from": "the Materials Project"}, {"formula": "Cr", "share_of_atoms": 0.167}, {"formula": "Co", "share_of_atoms": 0.028}], "energy_above_that_mixture_meV_per_atom": 43}, "notes_on_the_results": {"notes": ["The formation energy is relative to hcp Hf, antiferromagnetic bcc Cr and ferromagnetic fcc Co (lower in r²SCAN than its usual form)."]}, "run_times": {"relaxation_and_ground_state": ["The learned potential PET-OMat, first guess at the structure, which DFT may not use (6 atoms): 9 s on 4 vCPUs (AMD EPYC).", "r²SCAN single point, 10 runs (spin-polarised): from 7 s (6 atoms, 5×5×5 k-mesh) to 71 s (6 atoms, 8×8×8 k-mesh, light settings) on 4 vCPUs, summing to 4.9 min.", "r²SCAN single point, 3 runs (12 atoms, spin-polarised): from 14 s (256 k-points, light settings) to 25 s (576 k-points) on 16 vCPUs (AMD EPYC), summing to 63 s.", "r²SCAN relaxation (6 atoms, 8×8×8 k-mesh, spin-polarised, 6 steps): 19 s on 4 vCPUs (AMD EPYC).", "r²SCAN relaxation, 2 runs (12 atoms, 256 k-points, spin-polarised): 27 s (6 steps) and 43 s (8 steps) on 16 vCPUs (AMD EPYC).", "r²SCAN single point with band energies (6 atoms, 11×11×11 k-mesh, bands at 108 k-points, spin-polarised): 32 s on 4 vCPUs (AMD EPYC).", "r²SCAN single point with density of states (6 atoms, 6×6×6 k-mesh, 12×12×12 k-mesh for the density of states, spin-polarised): 20 s on 4 vCPUs (AMD EPYC).", "r²SCAN+SOC single point with density of states (6 atoms, 6×6×6 k-mesh, 12×12×12 k-mesh for the density of states): 21 s on 16 vCPUs (AMD EPYC).", "Together these used 66 vCPU-minutes."]}}